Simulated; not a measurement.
{"formula": "CuPO3", "space_group": "R-3", "property": "Seebeck coefficient against doping and temperature", "of": {"carriers": "holes"}, "method": {"name": "Boltzmann equation at a constant relaxation time, on r²SCAN's bands with spin–orbit coupling", "program": "The DFT code and BoltzTraP2 26.3.1", "known_error": "In our only tests with gaps over 1 eV in r²SCAN, on three oxides and TiCoSb, whose gaps reach 2.2 eV, it fell short of all 14 measured coefficients, typically by a third. Our checks add no k-points between the lines that a note describes, so a value can occasionally be off by several times what they show, above all where many bands cross near an edge, as in a supercell."}, "notes": ["Each mass is that of one parabolic band with as many holes and the same conductivity or Seebeck coefficient.", "While one sign of carrier conducts, the coefficient depends on how the relaxation time changes with energy, and not on its length. The second set of values has scattering in proportion to the density of states, which in doped crystals missed measurements by more, nearly always falling short, and sometimes had the wrong sign.", "Doping only moves the Fermi level in the static crystal's bands, which is crude at 10²¹ per cm³. Phonon drag and polarons are left out, and whether the crystal can be so doped or so heated isn't calculated.", "The remaining notes are on the crystal's structure and ground state.", "r²SCAN binds monovalent Cu in oxides too weakly against divalent Cu and the metal, by about 0.1 eV for each Cu atom in our test against measurement. So it makes Cu₂O unstable against CuO and Cu, though the real one is stable.", "r²SCAN puts Cu's and Ag's filled d levels too high, so such a compound's gap is typically 0.8 to 1.5 eV too narrow, and can close."], "caution": "Some of these results are doubtful; see the notes after them.", "values": {"net_doping_per_cm3": [1e+18, 1e+19, 1e+20, 1e+21], "seebeck_coefficient_microvolt_per_K": {"300 K": [834, 636, 437, 234], "600 K": [868, 669, 471, 270], "900 K": [891, 693, 494, 294]}, "seebeck_coefficient_with_scattering_by_density_of_states_microvolt_per_K": {"300 K": [885, 686, 487, 283], "600 K": [930, 732, 533, 333], "900 K": [943, 745, 546, 345]}, "seebeck_coefficient_by_axis_microvolt_per_K": {"a": {"300 K": [764, 566, 367, 160], "600 K": [792, 593, 394, 191], "900 K": [811, 613, 414, 212]}, "c": {"300 K": [846, 647, 448, 244], "600 K": [874, 676, 477, 276], "900 K": [896, 697, 499, 298]}}, "conductivity_over_relaxation_time_1e18_per_ohm_m_s": {"300 K": [0.00087, 0.0087, 0.087, 0.87], "600 K": [0.00084, 0.0084, 0.084, 0.83], "900 K": [0.00087, 0.0087, 0.087, 0.87]}, "conductivity_over_relaxation_time_by_axis_1e18_per_ohm_m_s": {"a": {"300 K": [0.00018, 0.0018, 0.018, 0.15], "600 K": [9.7e-05, 0.00097, 0.0096, 0.087], "900 K": [6.9e-05, 0.00069, 0.0069, 0.063]}, "c": {"300 K": [0.0023, 0.023, 0.23, 2.3], "600 K": [0.0023, 0.023, 0.23, 2.3], "900 K": [0.0025, 0.025, 0.25, 2.5]}}, "fermi_level_below_the_valence_band_top_eV": {"300 K": [-0.21, -0.15, -0.09, -0.02], "600 K": [-0.44, -0.32, -0.2, -0.07], "900 K": [-0.68, -0.5, -0.32, -0.13]}, "conductivity_mass_in_electron_masses": {"300 K": [32, 32, 32, 32], "600 K": [34, 34, 34, 34], "900 K": [32, 32, 32, 32]}, "seebeck_mass_in_electron_masses": {"300 K": [14, 14, 14, 13], "600 K": [9.1, 9.1, 9.0, 8.6], "900 K": [7.2, 7.2, 7.2, 7.0]}, "highest_power_factor_over_relaxation_time_1e10_W_per_m_K2_s": {"300 K": 4.8, "600 K": 6.1, "900 K": 7.6}, "doping_at_that_power_factor_per_cm3": {"300 K": 1e+21, "600 K": 1e+21, "900 K": 1e+21}, "seebeck_coefficient_at_that_power_factor_microvolt_per_K": {"300 K": 234, "600 K": 270, "900 K": 294}, "gap_of_these_bands_eV": 2.23}, "structure": {"cell": {"a": 16.677, "c": 5.736}, "sites": [["Cu", "18f", 0.0237, 0.4109, 0.0196], ["P", "18f", 0.0514, 0.8511, 0.9883], ["O", "18f", 0.0404, 0.8002, 0.7665], ["O", "18f", 0.0422, 0.1541, 0.9279], ["O", "18f", 0.0718, 0.5746, 0.8629]], "relaxed_in": "r²SCAN", "starting_structure": "a calculated one from the Alexandria database"}, "ground_state": {"method": "r²SCAN", "program": "dft", "energy_above_hull_meV_per_atom": 73, "magnetic_order": "none"}, "notes_on_the_results": {"notes": ["The holes are so heavy that they may hop rather than move in bands, which the calculation assumes.", "The bands have a gap of 2.23 eV, against a gap of 2.24 eV without spin–orbit coupling.", "Within 0.3 eV of their top, the valence bands have maxima at the zone-boundary point k = (0, 1, 0.5) (one valley, shared by 2 bands), at a point near k = (0.99, 0, 0.03) (2 valleys, 0.12 eV lower) and at the zone-boundary point k = (0.5, 0.5, 0) (one valley, 0.14 eV lower). Here k is in the reciprocal axes of the conventional cell. Valleys with a barrier of under 15 meV between them count as one. Where two bands cross, the interpolation can make the crossing look like a valley.", "The sums count the calculated bands' states within 1.2 eV of the band edges, with BoltzTraP2's limit on the Fermi function's argument (fd._FD_XMAX) set to 60. For the second set, our script finds the mean squared velocity at each energy in bins of 0.005 meV, on up to eight randomly shifted k-meshes.", "BoltzTraP2 interpolated the bands from 278 k-points that symmetry leaves distinct, and misses further points near the edges by about 1 meV. The crystal's lattice planes lie up to 8.3 Å apart, so each k-point near a band edge was put on a line of 16 across the zone, at right angles to those planes. As a check, the sums were repeated with lines of half as many, with other random shifts. That changes the given tables of Seebeck coefficients and conductivities by 3% or less, with a coefficient's size taken as at least 86 μV/K and at most 500.", "The values without an axis are for grains of all orientations side by side. It can conduct under 5% as well in the plane of a and b as it does at best, so the coefficient there is of little use.", "The highest power factor is sought among the dopings of 10¹⁷ to 10²¹ per cm³ that give the coefficient the carriers' own sign, and leave the Fermi level within 0.5 eV of the gap. At 300, 600 and 900 K it is still rising at one of those limits."]}, "run_times": {"this_property": ["r²SCAN+SOC single point with band energies, 2 runs (30 atoms, 28 k-points): 46 s (bands at 22 k-points) and 2.0 min (bands at 81 k-points) on 16 vCPUs (Intel Xeon).", "r²SCAN+SOC single point with band energies, 2 runs (30 atoms, 28 k-points): 3.5 min (bands at 110 k-points) and 4.5 min (bands at 111 k-points) on 16 vCPUs (Intel Xeon).", "BoltzTraP2, band interpolation and Boltzmann transport, 2 runs (30 atoms, 25 bands): 27 s (106 irreducible k-points) and 28 s (278 irreducible k-points) on 4 vCPUs (AMD EPYC).", "BoltzTraP2, band interpolation and search for valleys (30 atoms, 25 bands, 63 irreducible k-points): 2 s on 4 vCPUs (AMD EPYC).", "Together these used 2.9 vCPU-hours."]}}